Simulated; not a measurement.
{"formula": "Ca2PtZn2", "space_group": "C2/m", "property": "relaxed structure and formation energy", "method": {"name": "r²SCAN", "program": "our DFT code", "known_error": "On alloys and other crystals with few anions or none in our tests, it missed measured formation enthalpies by 0.05 eV per atom and volumes by 1.5% on average. Its competing phases and elements may have used any of our builds. Put on one zero, their energies agreed within 0.13 meV per atom in nine of ten, but about one magnetic run in fifty ended in another state."}, "notes": ["A learned potential took the relaxation's first steps, and DFT finished it. No distortion of lower symmetry was looked for, except any that an order of spins or orbitals brings, so the crystal may be unstable against one.", "The values with spin–orbit coupling rest on a further run, with no atom moved. All the others leave it out. In our tests on six compounds, our DFT code and VASP differed by 0.01 eV per atom on average in the coupling's effect on the formation energy.", "The hull is built from a list of measured and predicted phases of these elements, in the same method. Most of those were relaxed by a learned potential and then loosely by DFT, which in a few left the potential's cell as it was.", "In our tests the cohesive energies of 22 transition metals missed by 0.4 eV per atom on average, and a compound carries its elements' errors in proportion.", "The states at the Fermi level are averaged over about 0.1 eV.", "A label such as Ca1 counts that element's sites, in the structure's order.", "The formation energy is relative to fcc Ca, fcc Pt and hcp Zn.", "Our list of phases has no other structure of this formula, so none was compared."], "structure": {"cell": {"a": 10.586, "b": 4.274, "c": 10.914, "beta": 114.3}, "sites": [["Ca", "4i", 0.0059, 0, 0.3378], ["Ca", "4i", 0.2013, 0, 0.1256], ["Pt", "4i", 0.2885, 0, 0.6688], ["Zn", "4i", 0.3367, 0, 0.4485], ["Zn", "4i", 0.4937, 0, 0.1128]], "relaxed_in": "r²SCAN", "before_relaxation": {"source": "a calculated one from the Alexandria database", "space_group": "C2/m", "cell": {"a": 10.739, "b": 4.217, "c": 11.062, "beta": 113.45}, "sites": [["Ca", "4i", 0.0011, 0, 0.3355], ["Ca", "4i", 0.1983, 0, 0.1244], ["Pt", "4i", 0.2946, 0, 0.6748], ["Zn", "4i", 0.3348, 0, 0.4495], ["Zn", "4i", 0.4857, 0, 0.1109]]}}, "values": {"formation_energy_eV_per_atom": -0.615, "energy_above_hull_meV_per_atom": 25, "cohesive_energy_eV_per_atom": 3.17, "band_gap_eV": 0.0, "states_at_fermi_level_per_eV_per_atom": 0.54, "unenhanced_sommerfeld_coefficient_mJ_per_K2_per_mol_of_atoms": 1.28, "density_g_per_cm3": 5.99, "volume_Å3_per_atom": 22.5, "magnetic_order": "none", "formation_energy_with_spin_orbit_eV_per_atom": -0.6, "band_gap_with_spin_orbit_eV": 0.0, "states_at_fermi_level_with_spin_orbit_per_eV_per_atom": 0.54, "dimensions_of_bonding": 3, "is_polar": false, "nearest_neighbours_Å": {"Zn–Zn": 2.52, "Pt–Zn": 2.54, "Ca–Zn": 3.03, "Ca–Pt": 3.07}, "neighbours": {"Ca1": "3 Pt (2 at 3.07 and 1 at 3.09 Å), 7 Zn at 3.10 to 3.32 Å and 4 Ca (1 at 3.59, 1 at 3.69 and 2 at 3.77 Å) [1 more Pt at 3.62 Å]", "Ca2": "6 Zn at 3.03 to 3.34 Å, 2 Pt at 3.07 Å and 6 Ca at 3.69 to 4.01 Å", "Pt": "4 Zn (1 at 2.54, 2 at 2.56 and 1 at 2.65 Å) and 5 Ca (4 at 3.07 and 1 at 3.09 Å)", "Zn1": "3 Pt (2 at 2.56 and 1 at 2.65 Å), 6 Ca at 3.10 to 3.32 Å and 3 Zn (1 at 3.17 and 2 at 3.30 Å)", "Zn2": "1 Zn at 2.52 Å, 1 Pt at 2.54 Å (Zn–Zn–Pt 122°) and 7 Ca at 3.03 to 3.34 Å"}, "lowest_mixture_of_other_formulas": [{"formula": "Ca2PtZn3", "space_group": "P6_3/mmc", "share_of_atoms": 0.6, "formation_energy_eV_per_atom": -0.592, "structure_is_by_analogy": true}, {"formula": "Ca2PtZn", "space_group": "P2_1/m", "share_of_atoms": 0.4, "formation_energy_eV_per_atom": -0.71, "structure_is_from": "OQMD"}], "energy_above_that_mixture_meV_per_atom": 25}, "notes_on_the_results": {"notes": ["No lower state came from starting with parallel or opposed spins."]}, "run_times": {"relaxation_and_ground_state": ["The learned potential PET-MAD, first guess at the structure, which DFT may not use (10 atoms): 17 s on 4 vCPUs (AMD EPYC).", "Our DFT code, r²SCAN single point, 2 runs (10 atoms): 15 s (180 k-points, light settings) and 22 s (48 k-points, spin-polarised) on 4 vCPUs (AMD EPYC).", "Our DFT code, r²SCAN single point, 9 runs: from 10 s (10 atoms, 480 k-points) to 28 s (10 atoms, 180 k-points, spin-polarised, light settings) on 16 vCPUs, summing to 2.4 min.", "Our DFT code, r²SCAN relaxation (10 atoms, 200 k-points, 5 steps): 15 s on 16 vCPUs (AMD EPYC).", "Our DFT code, r²SCAN single point with band energies (10 atoms, 240 k-points, bands at 283 k-points): 25 s on 16 vCPUs (AMD EPYC).", "Our DFT code, r²SCAN single point with density of states (10 atoms, 98 k-points, 784-point k-mesh for the density of states): 11 s on 16 vCPUs (AMD EPYC).", "Our DFT code, r²SCAN+SOC single point with density of states (10 atoms, 98 k-points, 784-point k-mesh for the density of states): 47 s on 16 vCPUs (AMD EPYC).", "Together these used 69 vCPU-minutes."]}}